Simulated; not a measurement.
{"property": "hyperfine couplings of a paramagnetic defect, as ESR and ENDOR would see them", "host": "crystalline InGaZnO₄, with Ga and Zn ordered in rows", "formula": "InGaZnO4", "defect": "N on a site of O next to N on a site of O", "symbol": "N_O–N_O", "charge": -1, "spin_S": "1/2", "lies_on": "site 3 of O's 4 kinds (2 Ga and 2 Zn at a mean 2.03 Å in the crystal) and site 3 of O's 4 kinds (2 Ga and 2 Zn at a mean 2.03 Å in the crystal)", "method": "Every coupling is calculated by DFT, and not measured, in the plane-wave PAW program VASP 6.6.1 (a patched build), with the tensors as in Szász, Hornos, Marsman and Gali (Phys. Rev. B 88, 075202). Each is under its method's name: the screened hybrid HSE06; DD-PBE0, an unscreened hybrid with a share of 1/ε∞ = 0.247 of exact exchange (with ε∞ from r²SCAN in our DFT code); the meta-GGA r²SCAN; or the GGA PBEsol. With less exact exchange a trapped carrier tends to spread further. The cell has 168 sites, on r²SCAN's lattice from our DFT code, with one mean-value k-point, a cutoff of 405 eV and the PAW files Ga_d_GW, In_d, N, O and Zn_GW. The starting structure and the spin came from an earlier search over sites, shapes and spins, in r²SCAN and HSE06 in our DFT code. HSE06 relaxed it at that spin, aiming at forces under 0.05 eV/Å. Each method was then made self-consistent at that one structure and spin, from HSE06's orbitals. To show the one k-point's error, which is probably smaller in the hybrids, PBEsol was also run on a 2×2×2 Monkhorst–Pack mesh. The contact term includes VASP's perturbative term for the core's polarisation at N and O, which VASP finds with a GGA's potential in every method. It leaves out the frozen core's polarisation at Ga, In and Zn. The calculation is scalar-relativistic, with no spin–orbit coupling, and so has no g shift and no orbital term. It has no vibrations either. Nuclear spins, moments and abundances are from EasySpin's table, after Stone (IAEA INDC(NDS)-0658 and 0650). For Zn the quadrupole moment is from Stone's later table (INDC(NDS)-0833).", "lab_check": "For nuclei other than transition-metal guests' own, the method passed its check against 73 measured couplings of 45 centres: HSE06's median error in a coupling's size was 7%, with 65 within 30%. DD-PBE0's was 7%, r²SCAN's 10% and PBEsol's 19%. HSE06's median error in 16 measured quadrupole couplings' sizes was 8%, and 58 of 71 centres had the point group of their source's model. Signs weren't checked, and many of the measured values were read from abstracts or from others' tables. Another 8 measured centres have no finished calculation.", "known_error": "In tests in HSE06 on a few centres, the largest coupling of the atom with the most spin changed by up to 7% in a cell twice as large (5 centres, in SiC, AlN, Si₃N₄ and HfO₂), by up to 3% with a higher cutoff and finer grids (9 centres), and by under 1% when relaxed further (10). In the first two of those tests, weaker couplings changed by up to 11% and 6%. All of those were at the Γ point. For five more centres in smaller cells of InGaZnO₄, In₂O₃ and ZnO, three of them at a mean-value point, the higher cutoff and finer grids changed none by over 4%. In narrower gaps the spin reaches further, and the errors are larger: for Se⁺ in Si, in PBEsol, 512 sites on a mesh changed the nearest Si's coupling by about 20%, and a weaker one by over a factor of two. Each PAW file was tested on a few small radicals or free ions, against all-electron X2C in PySCF in the same functional, with the coupling's operator by our own code. Each isotope below has VASP's error in a for the worst test with s-like spin, and for the worst with pure p or d spin, whose a comes from polarisation alone, where there was such a test. Those errors are percentages of the all-electron HSE06 value, and a positive one lies on the side away from zero. With p or d spin, much of r²SCAN's and PBEsol's difference from HSE06 in a is this error in the core's treatment, so b and the atoms' spins compare the functionals more fairly. The field gradients weren't tested in that way. Quadrupole couplings of B, Zn, Ga, Ge and In may be somewhat off. Searching 61 defects again, with three times the random moves, found a lower state at 7 of their 183 stable charges (4%).", "definitions": "Couplings are for H = S·A·I, with the state's whole spin S, and include the sign of the isotope's magnetic moment. The isotropic part a is the contact term. The axial part b is half of the dipolar principal value of largest size, so an axial tensor has a + 2b along its axis and a − b across it. At g = 2, 28.0 MHz splits a line by 1 mT. Vzz is the electric field gradient's principal value of largest size, and η is |Vxx − Vyy|/|Vzz|. In the methods other than HSE06, b and Vzz are from the principal values whose axes lie nearest to HSE06's. An atom's spin is the net spin, in electrons, of all the space that is nearer to it than to any other atom, so a vacancy's is shared among its neighbours. The parts by angular momentum are those within its PAW sphere, which misses much of a diffuse orbital and can take in some of a neighbour's. Places are in Å from the defect's middle. They and the axes are in the Cartesian frame of the primitive cell below. A small v is a vacancy.", "structure_in_HSE06": {"in_words": "One N lies on a 4-fold site of O, with 2 Ga at 1.86 to 1.87 Å and 2 Zn at 1.94 to 2.07 Å. One N lies on a 4-fold site of O, with 2 Ga at 1.91 to 1.94 Å and 1 Zn at 1.98 Å. Those two atoms are 3.32 Å apart.", "atoms_as_element_x_y_z_spin": ["N -0.82 1.44 0.10 0.00", "N 0.82 -1.44 -0.10 0.84", "Ga -2.39 2.36 -0.28 0.00", "Ga -0.80 -0.40 -0.26 -0.01", "Ga 0.86 -3.34 -0.25 -0.01", "Zn 0.84 2.35 -0.30 0.00", "Zn 2.52 -0.44 -0.29 0.00", "Zn -0.76 1.45 2.17 0.00", "Zn 0.93 -1.41 2.40 0.02", "O 0.85 -3.32 1.94 0.03", "O -0.77 -0.57 2.07 0.04", "O -2.52 2.40 2.15 0.00", "O 0.87 -3.33 -2.20 0.02", "O -0.78 -0.48 -2.24 0.02", "O 2.51 -0.47 -2.30 0.02", "O 1.03 2.47 2.18 0.00", "O -2.44 2.39 -2.23 0.00", "O 2.62 -0.41 2.09 0.01"]}, "spin_on_all_atoms_by_element": {"HSE06": {"Ga": -0.01, "In": 0.0, "N": 0.84, "O": 0.15, "Zn": 0.02}, "DD-PBE0": {"Ga": -0.01, "In": 0.0, "N": 0.84, "O": 0.14, "Zn": 0.03}, "r²SCAN": {"Ga": -0.02, "In": 0.0, "N": 0.82, "O": 0.17, "Zn": 0.03}, "PBEsol": {"Ga": -0.01, "In": 0.0, "N": 0.74, "O": 0.21, "Zn": 0.06}, "PBEsol on the mesh": {"Ga": -0.01, "In": 0.0, "N": 0.74, "O": 0.21, "Zn": 0.06}}, "isotopes": {"¹⁴N": {"I": "1", "γ/2π_MHz/T": 3.078, "Q_barn": 0.02044, "natural_abundance_percent": 99.632, "tests_on_radicals": {"with s-like spin": {"all_electron_a_in_HSE06_MHz": 127, "VASP's_error_percent": {"HSE06": 2, "r²SCAN": 13, "PBEsol": 5}}, "with pure p spin": {"all_electron_a_in_HSE06_MHz": 26.2, "VASP's_error_percent": {"HSE06": 6, "r²SCAN": 67, "PBEsol": 22}}, "VASP's_error_in_b_in_HSE06_percent": 3}}, "⁶⁹Ga": {"I": "3/2", "γ/2π_MHz/T": 10.248, "Q_barn": 0.171, "natural_abundance_percent": 60.108, "tests_on_radicals": {"with s-like spin": {"all_electron_a_in_HSE06_MHz": 1783, "VASP's_error_percent": {"HSE06": -1, "r²SCAN": -3, "PBEsol": 0}}, "with pure p spin": {"all_electron_a_in_HSE06_MHz": -310, "VASP's_error_percent": {"HSE06": 22, "r²SCAN": 31, "PBEsol": 5}}, "VASP's_error_in_b_in_HSE06_percent": -2}}, "⁶⁷Zn": {"I": "5/2", "γ/2π_MHz/T": 2.669, "Q_barn": 0.122, "natural_abundance_percent": 4.1, "tests_on_radicals": {"with s-like spin": {"all_electron_a_in_HSE06_MHz": 577, "VASP's_error_percent": {"HSE06": -2, "r²SCAN": -1, "PBEsol": 0}}, "VASP's_error_in_b_in_HSE06_percent": 3}}, "¹¹⁵In": {"I": "9/2", "γ/2π_MHz/T": 9.386, "Q_barn": 0.77, "natural_abundance_percent": 95.71, "tests_on_radicals": {"with s-like spin": {"all_electron_a_in_HSE06_MHz": 3007, "VASP's_error_percent": {"HSE06": -3, "r²SCAN": 0, "PBEsol": 1}}, "with pure p spin": {"all_electron_a_in_HSE06_MHz": -489, "VASP's_error_percent": {"HSE06": -3, "r²SCAN": 2, "PBEsol": -2}}, "VASP's_error_in_b_in_HSE06_percent": 0}}, "¹⁷O": {"I": "5/2", "γ/2π_MHz/T": -5.774, "Q_barn": -0.0256, "natural_abundance_percent": 0.038, "tests_on_radicals": {"with s-like spin": {"all_electron_a_in_HSE06_MHz": -275, "VASP's_error_percent": {"HSE06": 3, "r²SCAN": 15, "PBEsol": 6}}, "with pure p spin": {"all_electron_a_in_HSE06_MHz": -58.8, "VASP's_error_percent": {"HSE06": 5, "r²SCAN": 69, "PBEsol": 19}}, "VASP's_error_in_b_in_HSE06_percent": 2}}}, "about_the_shells": "No symmetry was imposed on the runs. The approximate point group has those of the crystal's operations that keep the nearby atoms within 0.07 Å (0.2 Å in a flexible network, if its bonds match), and the main spins and their couplings within 15%, in HSE06 or on a mesh if one was run. Spins and tensors are averaged over it, since the supercell and its k-point often have less symmetry than the defect. Where they split like nuclei by more than that, the group found is too low. A shell is the nuclei of one element that lie about as far from the defect's middle and whose principal values match within about 5% of the largest, by symmetry or by chance. Its values are their mean, and its place, neighbours and axis are those of one of them. Only the defect's own atoms, those with the most spin and the most strongly coupled are given, and none that lies nearly as close to the defect's image in the next cell. The values are for one frozen structure, whose spin can be gathered on fewer atoms than ESR finds. A real centre that hops or tunnels between like distortions shows their average, and one on another of the host's sites may differ.", "approximate_point_group": "C1", "shells": [{"nucleus": "¹⁴N", "count": 1, "role": "the defect's own and the one with the most spin in HSE06", "place_Å": "0.82 -1.44 -0.10", "neighbours": "2 Ga at 1.91 to 1.94 Å and 1 Zn at 1.98 Å", "spin_on_each_atom": {"HSE06": 0.841, "DD-PBE0": 0.841, "r²SCAN": 0.807, "PBEsol": 0.694, "PBEsol on the mesh": 0.693}, "spin_in_its_sphere_in_HSE06": {"s": 0.022, "p": 0.546}, "isotropic_a_MHz": {"HSE06": 30.7, "DD-PBE0": 30.4, "r²SCAN": 57.5, "PBEsol": 22.3, "PBEsol on the mesh": 22.3}, "core's_part_of_a_in_HSE06_MHz": -39.8, "axial_b_MHz": {"HSE06": 38.9, "DD-PBE0": 38.9, "r²SCAN": 38.0, "PBEsol": 32.1, "PBEsol on the mesh": 32.0}, "principal_values_in_HSE06_MHz": [108, -8.27, -8.11], "axis_of_b_in_HSE06": "-0.07 -0.04 1.00", "quadrupole_coupling_eQVzz/h_MHz": {"HSE06": 4.56, "DD-PBE0": 4.57, "r²SCAN": 4.21, "PBEsol": 3.37, "PBEsol on the mesh": 3.37}, "η_in_HSE06": 0.24}, {"nucleus": "¹⁴N", "count": 1, "role": "the defect's own", "place_Å": "-0.82 1.44 0.10", "from_the_nearest_atom_with_the_most_spin_Å": 3.32, "neighbours": "2 Ga at 1.86 to 1.87 Å and 2 Zn at 1.94 to 2.07 Å", "spin_on_each_atom": {"HSE06": 0.003, "DD-PBE0": 0.003, "r²SCAN": 0.01, "PBEsol": 0.041, "PBEsol on the mesh": 0.044}, "spin_in_its_sphere_in_HSE06": {"p": 0.002}, "isotropic_a_MHz": {"HSE06": -0.37, "DD-PBE0": -0.38, "r²SCAN": 0.2, "PBEsol": 1.35, "PBEsol on the mesh": 1.37}, "core's_part_of_a_in_HSE06_MHz": -0.19, "axial_b_MHz": {"HSE06": 0.27, "DD-PBE0": 0.27, "r²SCAN": 0.62, "PBEsol": 2.05, "PBEsol on the mesh": 2.19}, "principal_values_in_HSE06_MHz": [-0.7, -0.59, 0.17], "axis_of_b_in_HSE06": "-0.11 -0.22 0.97", "quadrupole_coupling_eQVzz/h_MHz": {"HSE06": -1.68, "DD-PBE0": -1.69, "r²SCAN": -1.57, "PBEsol": -1.17, "PBEsol on the mesh": -1.11}, "η_in_HSE06": 0.5}, {"nucleus": "⁶⁹Ga", "count": 1, "place_Å": "0.86 -3.34 -0.25", "from_the_nearest_atom_with_the_most_spin_Å": 1.91, "neighbours": "4 O at 1.87 to 2.19 Å and 1 N at 1.91 Å", "spin_on_each_atom": {"HSE06": -0.007, "DD-PBE0": -0.006, "r²SCAN": -0.008, "PBEsol": -0.004, "PBEsol on the mesh": -0.004}, "spin_in_its_sphere_in_HSE06": {"s": -0.007, "p": -0.009, "d": 0.004}, "isotropic_a_MHz": {"HSE06": -129, "DD-PBE0": -128, "r²SCAN": -130, "PBEsol": -113, "PBEsol on the mesh": -112}, "axial_b_MHz": {"HSE06": 1.7, "DD-PBE0": 1.71, "r²SCAN": 1.81, "PBEsol": 1.38, "PBEsol on the mesh": 1.38}, "principal_values_in_HSE06_MHz": [-131, -129, -125], "axis_of_b_in_HSE06": "-0.11 -0.27 0.96", "quadrupole_coupling_eQVzz/h_MHz": {"HSE06": -21.8, "DD-PBE0": -21.9, "r²SCAN": -21.7, "PBEsol": -21.4, "PBEsol on the mesh": -21.4}, "η_in_HSE06": 0.85}, {"nucleus": "⁶⁹Ga", "count": 1, "place_Å": "-0.80 -0.40 -0.26", "from_the_nearest_atom_with_the_most_spin_Å": 1.94, "neighbours": "2 N at 1.87 to 1.94 Å and 2 O at 1.90 to 1.98 Å", "spin_on_each_atom": {"HSE06": -0.007, "DD-PBE0": -0.006, "r²SCAN": -0.008, "PBEsol": -0.005, "PBEsol on the mesh": -0.005}, "spin_in_its_sphere_in_HSE06": {"s": -0.006, "p": -0.01, "d": 0.004}, "isotropic_a_MHz": {"HSE06": -97.8, "DD-PBE0": -97.2, "r²SCAN": -101, "PBEsol": -95.1, "PBEsol on the mesh": -95.3}, "axial_b_MHz": {"HSE06": -1.64, "DD-PBE0": -1.64, "r²SCAN": -1.93, "PBEsol": -0.75, "PBEsol on the mesh": -0.77}, "principal_values_in_HSE06_MHz": [-101, -97.7, -94.6], "quadrupole_coupling_eQVzz/h_MHz": {"HSE06": -40.7, "DD-PBE0": -40.8, "r²SCAN": -39.2, "PBEsol": -37.6, "PBEsol on the mesh": -37.6}, "η_in_HSE06": 0.76}, {"nucleus": "⁶⁷Zn", "count": 1, "place_Å": "2.52 -0.44 -0.29", "from_the_nearest_atom_with_the_most_spin_Å": 1.98, "neighbours": "1 N at 1.98 Å and 3 O at 1.98 to 2.01 Å", "spin_on_each_atom": {"HSE06": 0.004, "DD-PBE0": 0.004, "r²SCAN": 0.006, "PBEsol": 0.012, "PBEsol on the mesh": 0.012}, "spin_in_its_sphere_in_HSE06": {"s": -0.006, "p": -0.005, "d": 0.012}, "isotropic_a_MHz": {"HSE06": -23.8, "DD-PBE0": -23.7, "r²SCAN": -25.7, "PBEsol": -20.9, "PBEsol on the mesh": -20.7}, "axial_b_MHz": {"HSE06": -1.37, "DD-PBE0": -1.38, "r²SCAN": -1.73, "PBEsol": -2.1, "PBEsol on the mesh": -2.08}, "principal_values_in_HSE06_MHz": [-26.6, -23.2, -21.7], "axis_of_b_in_HSE06": "-0.50 0.86 0.00", "quadrupole_coupling_eQVzz/h_MHz": {"HSE06": -10.9, "DD-PBE0": -10.9, "r²SCAN": -10.5, "PBEsol": -10.5, "PBEsol on the mesh": -10.6}, "η_in_HSE06": 0.24}, {"nucleus": "¹¹⁵In", "count": 1, "place_Å": "0.87 -1.42 -3.33", "from_the_nearest_atom_with_the_most_spin_Å": 3.23, "neighbours": "6 O at 2.15 to 2.22 Å", "spin_on_each_atom": {"HSE06": -0.001, "DD-PBE0": -0.001, "r²SCAN": -0.002, "PBEsol": -0.001, "PBEsol on the mesh": -0.001}, "spin_in_its_sphere_in_HSE06": {"s": -0.001, "p": -0.001}, "isotropic_a_MHz": {"HSE06": -25.9, "DD-PBE0": -25.5, "r²SCAN": -25.9, "PBEsol": -22.8, "PBEsol on the mesh": -23.0}, "axial_b_MHz": {"HSE06": -0.25, "DD-PBE0": -0.25, "r²SCAN": -0.35, "PBEsol": -0.16, "PBEsol on the mesh": -0.16}, "principal_values_in_HSE06_MHz": [-26.4, -25.8, -25.6], "axis_of_b_in_HSE06": "-0.35 -0.14 0.93", "quadrupole_coupling_eQVzz/h_MHz": {"HSE06": 153, "DD-PBE0": 153, "r²SCAN": 145, "PBEsol": 148, "PBEsol on the mesh": 148}, "η_in_HSE06": 0.78}, {"nucleus": "¹⁷O", "count": 1, "place_Å": "-0.77 -0.57 2.07", "from_the_nearest_atom_with_the_most_spin_Å": 2.83, "neighbours": "1 Ga at 1.84 Å and 2 Zn at 1.92 to 2.02 Å", "spin_on_each_atom": {"HSE06": 0.037, "DD-PBE0": 0.037, "r²SCAN": 0.042, "PBEsol": 0.053, "PBEsol on the mesh": 0.054}, "spin_in_its_sphere_in_HSE06": {"s": 0.002, "p": 0.034}, "isotropic_a_MHz": {"HSE06": -12.3, "DD-PBE0": -12.3, "r²SCAN": -11.5, "PBEsol": -2.88, "PBEsol on the mesh": -2.58}, "core's_part_of_a_in_HSE06_MHz": 5.54, "axial_b_MHz": {"HSE06": -6.91, "DD-PBE0": -6.89, "r²SCAN": -7.74, "PBEsol": -9.18, "PBEsol on the mesh": -9.24}, "principal_values_in_HSE06_MHz": [-26.1, -5.44, -5.3], "axis_of_b_in_HSE06": "0.68 -0.47 -0.57", "quadrupole_coupling_eQVzz/h_MHz": {"HSE06": 3.76, "DD-PBE0": 3.77, "r²SCAN": 3.79, "PBEsol": 3.96, "PBEsol on the mesh": 3.94}, "η_in_HSE06": 0.91}, {"nucleus": "¹⁷O", "count": 1, "place_Å": "0.85 -3.32 1.94", "from_the_nearest_atom_with_the_most_spin_Å": 2.77, "neighbours": "2 Ga at 1.87 to 2.19 Å and 2 Zn at 1.97 Å", "spin_on_each_atom": {"HSE06": 0.03, "DD-PBE0": 0.029, "r²SCAN": 0.032, "PBEsol": 0.034, "PBEsol on the mesh": 0.033}, "spin_in_its_sphere_in_HSE06": {"s": 0.002, "p": 0.026}, "isotropic_a_MHz": {"HSE06": -13.7, "DD-PBE0": -13.6, "r²SCAN": -13.6, "PBEsol": -9.91, "PBEsol on the mesh": -9.34}, "core's_part_of_a_in_HSE06_MHz": 4.25, "axial_b_MHz": {"HSE06": -5.6, "DD-PBE0": -5.59, "r²SCAN": -5.96, "PBEsol": -5.94, "PBEsol on the mesh": -5.82}, "principal_values_in_HSE06_MHz": [-24.9, -8.18, -7.97], "axis_of_b_in_HSE06": "-0.01 0.85 -0.52", "quadrupole_coupling_eQVzz/h_MHz": {"HSE06": -2.79, "DD-PBE0": -2.8, "r²SCAN": -2.7, "PBEsol": -2.67, "PBEsol on the mesh": -2.66}, "η_in_HSE06": 0.97}], "agreement_between_methods": {"about": "Each is against HSE06. The overlap is 1 − Σ|s − s′|/Σ(|s| + |s′|) over all atoms, and is 1 where their spins are the same. The counts and the mean are over the shells above that have a principal value of 5 MHz or more in HSE06, and the mean is of the changes' sizes, in the principal value whose axis lies nearest to that of HSE06's largest. DD-PBE0 has nearly HSE06's share of exact exchange in this host, so their agreement is little test.", "DD-PBE0": {"overlap_of_the_atoms'_spins": 1.0, "shells_with_the_same_sign_of_a": "7 of 7", "same_strongest_shell": true, "mean_change_in_the_largest_principal_value_percent": 1}, "r²SCAN": {"overlap_of_the_atoms'_spins": 0.96, "shells_with_the_same_sign_of_a": "7 of 7", "same_strongest_shell": true, "mean_change_in_the_largest_principal_value_percent": 6}, "PBEsol": {"overlap_of_the_atoms'_spins": 0.86, "shells_with_the_same_sign_of_a": "7 of 7", "same_strongest_shell": true, "mean_change_in_the_largest_principal_value_percent": 12}}, "host_crystal": {"space_group": "P2/m", "primitive_cell_Å": ["6.6346 0.0248 0.0275", "-1.6479 2.8543 0.0000", "1.6985 0.9806 8.6074"], "supercell_matrix": [[-2, -3, 1], [0, 3, -1], [-1, -3, -1]], "nearest_image_Å": 13.2}, "run_times": ["a rough start in PBEsol or PBEsol+U, an HSE06 relaxation, and the couplings in HSE06 and then in the three other methods, and in PBEsol on a mesh, in VASP (168 atoms): 15,140 s on 32 vCPUs (AMD EPYC)."]}